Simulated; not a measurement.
{"formula": "Rb3Ti3O(PO4)3(P2O7)", "space_group": "Pca2_1", "property": "relaxed structure and ground state", "method": {"name": "vdW-DF-cx", "program": "VASP 6.6.1", "in_general": "The crystal is relaxed with density functional theory in VASP, a plane-wave PAW code, using vdW-DF-cx, a nonlocal van der Waals functional, with spin. DFT starts from a learned potential's guess (PET-MAD or PET-OMat) where that lies near the starting structure, and from the starting structure too where the guess goes far. A few collinear magnetic orders are tried wherever a moment survives, and the relaxation keeps the starting symmetry unless such an order lowers it. All this is at 0 K, for perfectly ordered crystals, without zero-point energy, spin–orbit coupling or a Hubbard U. VASP gives the energies, forces and stresses, and our own optimiser moves the atoms and the cell, with the stress corrected for the finite cutoff."}, "structure": {"cell": {"a": 18.359, "b": 6.326, "c": 14.85}, "sites": [["Rb", "4a", 0.1472, 0.1351, 0], ["Rb", "4a", 0.1531, 0.1302, 0.5531], ["Rb", "4a", 0.1757, 0.1528, 0.2784], ["Ti", "4a", 0.0442, 0.7436, 0.1515], ["Ti", "4a", 0.0522, 0.744, 0.3887], ["Ti", "4a", 0.1481, 0.7528, 0.7814], ["P", "4a", 0.0035, 0.2459, 0.419], ["P", "4a", 0.0111, 0.7552, 0.6229], ["P", "4a", 0.1026, 0.2555, 0.7772], ["P", "4a", 0.2223, 0.6401, 0.129], ["P", "4a", 0.2274, 0.6433, 0.4378], ["O", "4a", 0.0157, 0.7588, 0.019], ["O", "4a", 0.0294, 0.7593, 0.5222], ["O", "4a", 0.0356, 0.4404, 0.1464], ["O", "4a", 0.0387, 0.0553, 0.148], ["O", "4a", 0.0507, 0.4408, 0.3961], ["O", "4a", 0.0522, 0.055, 0.3941], ["O", "4a", 0.0532, 0.2541, 0.8613], ["O", "4a", 0.0598, 0.2525, 0.6882], ["O", "4a", 0.0661, 0.7585, 0.8606], ["O", "4a", 0.0706, 0.7471, 0.2683], ["O", "4a", 0.0836, 0.7619, 0.677], ["O", "4a", 0.1473, 0.7469, 0.1143], ["O", "4a", 0.1519, 0.4534, 0.7796], ["O", "4a", 0.1551, 0.0644, 0.7808], ["O", "4a", 0.1565, 0.7566, 0.4103], ["O", "4a", 0.2091, 0.7605, 0.8911], ["O", "4a", 0.2215, 0.4035, 0.1322], ["O", "4a", 0.2283, 0.4071, 0.4316], ["O", "4a", 0.2315, 0.723, 0.5423], ["O", "4a", 0.2377, 0.7559, 0.7064]], "relaxed_in": "vdW-DF-cx", "starting_structure": "a measured one from the Crystallography Open Database", "before_relaxation": {"space_group": "Pca2_1", "cell": {"a": 18.281, "b": 6.293, "c": 14.773}, "sites": [["Rb", "4a", 0.1493, 0.1345, 0], ["Rb", "4a", 0.1544, 0.1315, 0.5541], ["Rb", "4a", 0.1751, 0.1556, 0.2783], ["Ti", "4a", 0.0444, 0.7429, 0.1531], ["Ti", "4a", 0.051, 0.7427, 0.3904], ["Ti", "4a", 0.1474, 0.7527, 0.7808], ["P", "4a", 0.0018, 0.246, 0.4208], ["P", "4a", 0.0098, 0.7555, 0.6241], ["P", "4a", 0.1029, 0.2556, 0.7772], ["P", "4a", 0.2228, 0.645, 0.1281], ["P", "4a", 0.2265, 0.6449, 0.4366], ["O", "4a", 0.0163, 0.7577, 0.0199], ["O", "4a", 0.0284, 0.7577, 0.5237], ["O", "4a", 0.0357, 0.4382, 0.1477], ["O", "4a", 0.0393, 0.0532, 0.1478], ["O", "4a", 0.0494, 0.4421, 0.396], ["O", "4a", 0.0506, 0.0568, 0.396], ["O", "4a", 0.054, 0.2557, 0.8624], ["O", "4a", 0.0594, 0.2524, 0.6902], ["O", "4a", 0.0672, 0.7606, 0.862], ["O", "4a", 0.071, 0.748, 0.269], ["O", "4a", 0.0819, 0.7624, 0.6776], ["O", "4a", 0.1481, 0.7482, 0.1167], ["O", "4a", 0.1518, 0.4552, 0.78], ["O", "4a", 0.1548, 0.0643, 0.7798], ["O", "4a", 0.1546, 0.7575, 0.4126], ["O", "4a", 0.2128, 0.7625, 0.887], ["O", "4a", 0.2221, 0.4075, 0.1323], ["O", "4a", 0.2277, 0.4116, 0.4312], ["O", "4a", 0.2347, 0.7253, 0.5399], ["O", "4a", 0.2357, 0.7586, 0.7039]]}}, "values": {"volume_Å3_per_atom": 13.91, "density_g_per_cm3": 3.37, "formation_energy_eV_per_atom": -2.62, "band_gap_eV": 2.73, "least_direct_gap_eV": 2.78, "magnetic_order": "none"}, "measured": ["The calculation began from the structure of COD 2010096 (Duhlev, Acta Crystallographica Section C, 1994, doi:10.1107/S010827019400079X)."], "notes_on_the_results": {"notes": ["Relaxed Rb₃Ti₃O(PO₄)₃(P₂O₇): space group Pca2_1, 124 atoms in the primitive cell, 13.91 Å³ per atom, 3.37 g/cm³", "Neighbours: Rb1 has 12 O at 2.79 to 3.56 Å [1 more O at 3.84 Å]. Rb2 has 10 O at 2.75 to 3.41 Å [2 more O at 3.58 to 3.63 Å]. Rb3 has 9 O at 2.82 to 3.41 Å [2 more O at 3.58 to 3.66 Å]. Ti1, Ti2 and Ti3 have 6 O at 1.80 to 2.04 Å [TiO₆ octahedron, uneven bonds, angles 85 to 94°]. P1, P2, P3, P4 and P5 have 4 O at 1.50 to 1.63 Å. O1, O2, O4 and O15 have 1 P at 1.53 to 1.55 Å, 1 Ti at 1.94 to 2.04 Å (P–O–Ti 144 to 176°) and 2 Rb at 3.01 to 3.40 Å. O3, O9 and O13 have 1 P at 1.54 to 1.55 Å and 1 Ti at 1.90 to 1.93 Å (P–O–Ti 142 to 176°). O5, O11, O16 and O20 have 1 P at 1.54 to 1.55 Å, 1 Ti at 1.92 to 1.99 Å (P–O–Ti 142 to 158°) and 1 Rb at 3.09 to 3.41 Å. O6 has 1 P at 1.55 Å, 1 Ti at 1.97 Å (P–O–Ti 142°) and 2 Rb at 2.91 and 3.04 Å. O7, O8 and O12 have 1 P at 1.54 to 1.55 Å, 1 Ti at 1.97 to 1.99 Å (P–O–Ti 137 to 144°) and 1 Rb at 2.75 to 2.99 Å. O10 has 2 Ti at 1.80 and 1.82 Å (154° apart) and 1 Rb at 3.21 Å. O14 has 1 P at 1.55 Å, 1 Ti at 1.98 Å (P–O–Ti 138°) and 3 Rb (1 at 3.16, 1 at 3.29 and 1 at 3.41 Å). O17 and O18 have 1 P at 1.50 Å and 3 Rb at 2.82 to 3.11 Å. O19 has 2 P at 1.63 Å (132° apart) and 1 Rb at 2.96 Å. The shortest Rb–P distance is 3.47 Å, Ti–Ti 3.53 Å, Rb–Rb 3.75 Å and Rb–Ti 3.81 Å.", "Formation energy: −2.620 eV per atom, from bcc Rb (space group Im-3m), ω-Ti (space group P6/mmm; vdW-DF-cx puts this form 14 meV per atom lower than hcp Ti), black P (space group Cmce; measured enthalpies usually start from red P or else from white P, which lies higher) and O₂ molecules.", "Magnetism: no moments survive from a start with parallel spins.", "Band gap (vdW-DF-cx): 2.73 eV, indirect, from Γ to a point near k = (0, 0.33, 0). The least direct gap is 2.78 eV, at Γ. Here k is in the reciprocal axes of the conventional cell."]}, "run_times": {"this_calculation": ["The learned potential PET-MAD, first guess at the structure, which DFT may not use (124 atoms): 45 s on 4 vCPUs (AMD EPYC).", "VASP, vdW-DF-cx single point, 2 runs (124 atoms): 59 min (4 k-points, spin-polarised, light settings) and 2.0 h (12 k-points) on 32 vCPUs.", "The learned potential PET-OMat, finite-difference Hessian to precondition DFT's relaxation (124 atoms): 55 s on 4 vCPUs (AMD EPYC).", "VASP, vdW-DF-cx relaxation (124 atoms, 4 k-points, 4 steps): 5.0 h on 32 vCPUs (Intel Xeon).", "VASP, vdW-DF-cx single point with band energies (124 atoms, 6 k-points, bands at 46 k-points): 7.4 h on 32 vCPUs (AMD EPYC).", "Together these used 494 vCPU-hours."]}}